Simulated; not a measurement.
{"formula": "TiCo", "space_group": "Pm-3m", "property": "phonon spectrum", "method": {"name": "harmonic phonons by finite displacements in r²SCAN", "program": "The DFT code for the forces and phonopy 4.13 for the interpolation, with our own scripts for the force constants and sums", "known_error": "In our tests on crystals that r²SCAN makes magnetic metals, the highest optical frequency at Γ, without any longitudinal shift, was typically 4% from the measured one and at worst 19% (12 crystals), but it gave a stable ferromagnet (hcp Co) a large imaginary mode in two programs."}, "notes": ["The force constants are from frozen waves at 10 distinct wavevectors, on a superlattice that is at least 11 Å across.", "The electrons are smeared by 0.15 eV, which weakens any anomaly that comes from the Fermi surface.", "The sums over the modes are given whether or not the crystal survives to each temperature, and leave out anharmonicity, thermal expansion, the electrons' part and the spins' part.", "The k-points can move a metal's low modes far: in our tests a denser mesh raised one by half in one metal, and made a large imaginary one real in another.", "The spectrum is that of this magnetic state, and weak moments that the real metal lacks could hide an instability.", "An instability that the Fermi surface causes between the calculated wavevectors could be missed, as could a weak one to a uniform strain.", "The Debye temperature is that of a Debye spectrum with the same mean frequency, and can lie far from the usual one, which rests on the sound waves.", "The dispersion's lines are in the reciprocal axes of the conventional cell, and run from Γ up to the wave that doubles the primitive cell. A point with * is interpolated, which is least sure for the lowest branches, and can make a real mode imaginary.", "The remaining notes are on the crystal's structure and ground state.", "r²SCAN can give a metal moments that are too large, or that the real one lacks, and can choose the wrong order."], "values": {"has_imaginary_modes": false, "highest_frequency_cm-1": 340, "optical_frequencies_at_gamma_cm-1": [243, 243, 243], "frequencies_at_zone_boundary_cm-1": {"M": [165, 165, 173, 191, 291, 291], "X": [176, 176, 187, 187, 209, 340], "R": [198, 198, 198, 280, 280, 280]}, "dispersion_cm-1": {"(ζ, 0, 0)": {"ζ = 0": [0, 0, 0, 243, 243, 243], "ζ = 1/8*": [52, 52, 86, 239, 239, 251], "ζ = 1/4": [101, 101, 157, 228, 228, 278], "ζ = 3/8*": [145, 145, 197, 209, 209, 320], "ζ = 1/2": [176, 176, 187, 187, 209, 340]}, "(ζ, ζ, 0)": {"ζ = 0": [0, 0, 0, 243, 243, 243], "ζ = 1/8*": [69, 71, 121, 236, 245, 249], "ζ = 1/4": [126, 130, 193, 214, 259, 264], "ζ = 3/8*": [155, 167, 181, 194, 282, 288], "ζ = 1/2": [165, 165, 173, 191, 291, 291]}, "(ζ, ζ, ζ)": {"ζ = 0": [0, 0, 0, 243, 243, 243], "ζ = 1/8*": [85, 85, 144, 242, 242, 245], "ζ = 1/4": [156, 156, 193, 251, 251, 255], "ζ = 3/8*": [187, 191, 191, 268, 268, 271], "ζ = 1/2": [198, 198, 198, 280, 280, 280]}}, "density_of_states": {"bin_width_cm-1": 20, "percent_of_modes": [0, 0, 0, 1, 1, 2, 4, 8, 16, 22, 7, 9, 8, 8, 9, 3, 1]}, "mean_frequency_cm-1": 209, "mean_frequency_by_element_cm-1": {"Ti": 235, "Co": 182}, "debye_temperature_of_the_mean_frequency_K": 400, "widest_gap_cm-1": 0, "zero_point_energy_meV_per_atom": 38.8, "vibrational_free_energy_meV_per_atom": {"50 K": 39, "100 K": 37, "200 K": 24, "298 K": 1, "600 K": -112, "1000 K": -321}, "vibrational_entropy_J_per_K_mol_atoms": {"50 K": 1.0, "100 K": 6.3, "200 K": 18.2, "298 K": 26.9, "600 K": 43.5, "1000 K": 56.1}, "isochoric_heat_capacity_J_per_K_mol_atoms": {"50 K": 3.3, "100 K": 12.6, "200 K": 20.6, "298 K": 22.8, "600 K": 24.4, "1000 K": 24.7}, "isochoric_specific_heat_at_298_K_J_per_g_K": 0.428, "mean_on_site_force_constant_N_per_m": {"Ti": 165, "Co": 120}, "rms_displacement_along_one_axis_at_298_K_Å": {"Ti": 0.065, "Co": 0.07}, "rms_displacement_along_one_axis_at_0_K_Å": {"Ti": 0.041, "Co": 0.041}}, "measured": ["Measured: Debye temperature 400 K (from elastic constants, quoted from Siethoff)."], "structure": {"cell": {"a": 2.988}, "sites": [["Ti", "1a", 0, 0, 0], ["Co", "1b", 0.5, 0.5, 0.5]], "relaxed_in": "r²SCAN", "starting_structure": "a calculated one from the Materials Project"}, "ground_state": {"method": "r²SCAN", "program": "dft", "energy_above_hull_meV_per_atom": 0, "magnetic_order": "ferromagnetic"}, "notes_on_the_results": {"notes": ["The zone's boundary is listed only where a wave doubles the cell. The softest mode there has 90% of its kinetic energy on Co and 10% on Ti. Co moves furthest.", "The spectrum has no gap wider than 6 cm⁻¹.", "The forces are those of its calculated ferromagnetic order at 0 K."]}, "run_times": {"this_property": ["r²SCAN single point (2 atoms, 8,192 k-points, spin-polarised): 10 s on 4 vCPUs (AMD EPYC).", "r²SCAN single point, 11 runs (spin-polarised): from 53 s (2 atoms, 8,192 k-points) to 9.6 min (8 atoms, 2,048 k-points) on 16 vCPUs, summing to 35 min.", "phonopy, phonon spectrum and thermal properties from given force constants (2 atoms): 2 s on 4 vCPUs (AMD EPYC).", "phonopy, phonon density of states from given force constants (2 atoms): 2 s on 4 vCPUs (AMD EPYC).", "phonopy, phonon dispersion from given force constants (2 atoms): 2 s on 4 vCPUs (AMD EPYC).", "Together these used 9.4 vCPU-hours."]}}